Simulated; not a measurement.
{"formula": "LaCu4GeP2", "space_group": "P4/nmm", "property": "vacancy", "of": {"defect": "Ge vacancy", "charge": 0}, "method": {"name": "r²SCAN supercell, relaxed in a fixed cell", "program": "dft", "known_error": "In 25 pure metals the vacancy's energy was 0.3 eV from the measured one on average and up to 1.1 eV off; no alloy or metallic compound was checked, and of magnetic compounds only two oxides, whose O vacancies were 0.3 and 0.9 eV too high."}, "notes": ["It is in a supercell of 64 atoms that repeats every 11.1 Å."], "caution": "Some of these results are doubtful; see the notes after them.", "structure": {"origin_choice": 2, "cell": {"a": 5.781, "c": 7.553}, "sites": [["La", "2c", 0.25, 0.25, 0.0118], ["Cu", "8j", 0.014, 0.014, 0.6792], ["Ge", "2c", 0.25, 0.25, 0.4794], ["P", "4f", 0.75, 0.25, 0.1544]], "relaxed_in": "r²SCAN", "starting_structure": "a calculated one, made by putting other elements into a structure from the Materials Project or the Crystallography Open Database and relaxing it with the learned potential PET-OMat"}, "values": {"formation_energy_with_its_atom_put_in_its_element_eV": 0.87, "the_same_with_no_atom_moved_eV": 1.72, "element_as": "Ge (space group Fd-3m)", "change_of_net_moment_muB": 0.0}, "ground_state": {"method": "r²SCAN", "program": "dft", "energy_above_hull_meV_per_atom": 57, "magnetic_order": "none"}, "notes_on_the_results": {"notes": ["Relaxing moves the nearest atoms: 8 Cu by between 0.92 Å inwards and 0.23 Å outwards. The distances that shorten by 0.4 Å or more, to under 3.6 Å, are 4 Cu–Cu from 3.05 to 2.57 Å, 4 Cu–Cu from 3.96 to 2.62 Å, 1 Cu–Cu from 3.86 to 2.71 Å, 1 Cu–Cu from 4.32 to 2.73 Å and 2 Ge–La from 4.02 to 3.54 Å.", "A learned potential (PET-OMat) gave DFT its first guess. It also pushed the atoms around this vacancy to look for other minima, and the lowest that it reached in that way led DFT to the form that counts. Such a search can miss a still lower one. Also relaxed: the same site from its first guess, 0.28 eV higher (its largest move is Cu's 0.35 Å and its shortest new contact is Cu–Cu at 2.57 Å). That comparison is only on the relaxation's coarser k-points.", "The crystal lies above a mixture that has elemental Ge, so Ge's chemical potential in it may be above the element's, which would raise the energy by as much."]}, "run_times": {"this_property": ["The learned potential PET-OMat, relaxations of a supercell with a vacancy (63 atoms, 1 defect position): 48 s on 16 vCPUs (AMD EPYC).", "r²SCAN relaxation in a fixed cell, 4 runs (16 k-points): from 22 s to 73 s (both of those: 63 atoms, 5 steps) on 16 vCPUs, summing to 3.4 min.", "r²SCAN single point, 10 runs: from 19 s (16 atoms, 576 k-points) to 2.7 min (63 atoms, 144 k-points) on 16 vCPUs (Intel Xeon), summing to 13 min.", "r²SCAN single point (16 atoms, 64 k-points): 19 s on 4 vCPUs (Intel Xeon).", "Together these used 4.6 vCPU-hours.", "Its runs, timed or not, include those on the perfect crystal, but not any shared ones behind its element's energy."]}}